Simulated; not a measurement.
{"formula": "AgCu2AsS4", "space_group": "I-42m", "property": "core-level shift in X-ray photoemission", "of": {"line": "As 3d", "reference": "arsenic, in space group 166"}, "method": {"name": "r²SCAN without spin–orbit coupling, with a core electron taken out of one atom in a supercell of 64 atoms, and the valence electrons relaxed (ΔSCF). Our own script subtracts the reference crystal's result", "program": "VASP 6.6.1, with our DFT code and pydefect 0.10.1 for a charged supercell's images", "known_error": "In our tests on 31 lines of mostly covalent crystals with a gap and no oxygen or halogen, it missed the measured shifts by 0.3 eV on average, usually too high, and by about 0.9 in diamond, AlN and ZnS, while in ionic oxides most shifts were about 1 eV too high."}, "notes": ["The hole leaves the supercell charged. The screening part includes a correction of +0.16 eV for its periodic images, with the electrons' permittivity of 11.5 to 13.2 that our DFT code gives in r²SCAN.", "Counted from the valence band's top, as the known error's measurements of such crystals are too, a shift tells as much of that top as of the atom's charge. Counted from the Fermi level, as most spectra are, the line would lie higher by up to that top's real distance from the conduction band. The top is r²SCAN's, whose error differs between kinds of state, so a small shift between two crystals with unlike tops may be the functional's.", "A positive shift is a higher binding energy than the reference's. The initial-state part is from the level's depth in the ground state, and the screening part is positive where the hole is screened less well than in the reference. Satellites, vibrations and surfaces are left out.", "The level's depth is from the crystal's own cell, and the screening part from two runs of the supercell with the same settings, with the hole and without. There the hole's atom is a species of its own, and the others may have softer PAW files.", "The reference was calculated at its measured structure.", "The remaining notes are on the crystal's structure and ground state.", "r²SCAN puts Cu's and Ag's filled d levels too high, so such a compound's gap is typically 0.6 to 1.1 eV too narrow, and can close."], "caution": "Some of these results are doubtful; see the notes after them.", "values": {"binding_energy_from_the_valence_band_top_eV": 42.9, "binding_energy_shift_eV": 1.2, "initial_state_part_eV": 1.13, "screening_part_eV": 0.07, "counted_from": "the valence band's top", "reference_counted_from": "the Fermi level"}, "structure": {"cell": {"a": 5.53, "c": 10.172}, "sites": [["Ag", "2a", 0, 0, 0], ["Cu", "4d", 0, 0.5, 0.25], ["As", "2b", 0, 0, 0.5], ["S", "8i", 0.2265, 0.2265, 0.3661]], "relaxed_in": "r²SCAN", "starting_structure": "a calculated one from the Alexandria database"}, "ground_state": {"method": "r²SCAN", "program": "our DFT code", "energy_above_hull_meV_per_atom": 21, "magnetic_order": "none"}, "notes_on_the_results": {"notes": ["In r²SCAN, whose gaps are usually too narrow, the hole pulls an empty level down to the valence band, and 0.1 electrons fall into it. That makes the energy less sure than usual. If a real hole does so too, its line has satellites, and this is the energy of its best screened part.", "In the supercell of the reference, arsenic, the hole raises the Fermi level by 0.2 eV, so these energies may all be too low by up to that much."]}, "run_times": {"this_property": ["Our DFT code, r²SCAN DFPT permittivity and Born charges with their ground state (8 atoms, 200 k-points, further k-points of its own for the field's response): 39 s on 16 vCPUs (AMD EPYC).", "pydefect, image-charge correction: 2 s on 4 vCPUs (AMD EPYC).", "Its runs, timed or not, include those on its reference."]}}